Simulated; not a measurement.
{"formula": "Cs2Rb3KH6", "space_group": "C2/m", "property": "effective masses", "method": {"name": "r²SCAN+rVV10 without spin–orbit coupling or phonons, as the bare bands' conductivity masses, averaged over each edge's carriers at 300 K", "program": "The DFT code and BoltzTraP2 26.3.1", "known_error": "In our tests against HSE06 with spin–orbit coupling, r²SCAN's mean masses were 8% off for the electrons of 12 semiconductors and 13% off for the holes of nine, which were mostly too light."}, "notes": ["A carrier's mass is the harmonic mean over directions.", "The distance to the next band is the least at one k-point, among the states within 0.1 eV of the edge.", "Coordinates of k are in the reciprocal axes of the conventional cell.", "The remaining notes are on the crystal's structure and ground state.", "The gap in r²SCAN+rVV10 is typically 20 to 30% too narrow, by our tests."], "structure": {"cell": {"a": 18.569, "b": 4.235, "c": 8.548, "beta": 103.29}, "sites": [["Cs", "4i", 0.3324, 0, 0.167], ["Rb", "2a", 0, 0, 0], ["Rb", "4i", 0.3351, 0, 0.6619], ["K", "2c", 0, 0, 0.5], ["H", "4i", 0.1609, 0, 0.0955], ["H", "4i", 0.1618, 0, 0.571], ["H", "4i", 0.4976, 0, 0.7368]], "relaxed_in": "r²SCAN+rVV10", "starting_structure": "a calculated one from the Alexandria database"}, "values": {"electron_mass_mₑ": 0.56, "electron_masses_by_direction_mₑ": {"along b": 0.47, "at 29° from [101]": 0.59, "at 12° from [10−1]": 0.64}, "electron_density_of_states_mass_mₑ": 1.1, "effective_density_of_conduction_states_at_300_K_per_cm3": 2.8e+19, "conduction_bottom_at": "zone-boundary point k = (0.5, 0.5, 0)", "distance_to_the_next_conduction_band_eV": 0.33, "hole_mass_mₑ": 1.1, "hole_masses_by_direction_mₑ": {"at 3° from c": 0.79, "along b": 1.0, "at 3° from the normal to the bc plane": 1.8}, "hole_density_of_states_mass_mₑ": 2.0, "effective_density_of_valence_states_at_300_K_per_cm3": 7.2e+19, "valence_top_at": "Γ", "distance_to_the_next_valence_band_eV": 0.07}, "ground_state": {"method": "r²SCAN+rVV10", "program": "dft", "energy_above_hull_meV_per_atom": 13, "magnetic_order": "none"}, "run_times": {"this_property": ["r²SCAN+rVV10 single point with band energies, 6 runs (12 atoms, 36 k-points): from 5 s (bands at 51 k-points) to 13 s (bands at 320 k-points) on 16 vCPUs (Intel Xeon), summing to 60 s.", "BoltzTraP2, band interpolation and Boltzmann transport (12 atoms, 6 bands, 601 irreducible k-points): 18 s on 4 vCPUs (AMD EPYC).", "Together these used 17 vCPU-minutes."]}}